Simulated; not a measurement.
{"formula": "Rh2MnSi", "space_group": "Fm-3m", "property": "plasma frequency and Fermi velocity", "method": {"name": "r²SCAN", "program": "The DFT code and BoltzTraP2 26.3.1", "known_error": "In our tests on 28 metals, its plasma frequencies missed the measured ones by 13% in the median and were mostly too high, most of all in the magnets Fe and FeSn, at 1.7 and 2.6 times the measured."}, "notes": ["BoltzTraP2 interpolated the bands from 145 irreducible k-points. The sums over the Fermi surface are at 300 K, without spin–orbit coupling. The plasma frequency is Drude's, unscreened. All electrons are taken to have one mean free path λ, which isn't calculated. Correlations that make electrons heavier are left out.", "These are the figures of the magnetic order that is given, and can change much with that order.", "The remaining notes are on the crystal's structure and ground state.", "r²SCAN can give a metal moments that are too large, or that the real one lacks, and can choose the wrong order."], "values": {"plasma_frequency_eV": 4.71, "rms_fermi_velocity_1e5_m_per_s": 6.54, "resistivity_times_mean_free_path_1e-16_ohm_m2": 15.7, "spin_polarisation_of_current_percent": 98}, "structure": {"cell": {"a": 5.948}, "sites": [["Rh", "8c", 0.25, 0.25, 0.25], ["Mn", "4a", 0, 0, 0], ["Si", "4b", 0.5, 0.5, 0.5]], "relaxed_in": "r²SCAN", "starting_structure": "a calculated one from the Open Quantum Materials Database"}, "ground_state": {"method": "r²SCAN", "program": "dft", "energy_above_hull_meV_per_atom": 0, "magnetic_order": "ferromagnetic"}, "notes_on_the_results": {"notes": ["The mean plasma frequency is 4.70 eV for the majority spin and 0.41 eV for the minority spin, which add in squares. In these sums the two spins have 0.25 and 0.01 states per eV and atom, with root-mean-square velocities of 6.67 and 2.75 × 10⁵ m/s. With one relaxation time, the current's spin polarisation is 98%, in favour of the majority spin."]}, "run_times": {"this_property": ["r²SCAN single point with band energies, 3 runs (4 atoms, 16×16×16 k-mesh, spin-polarised): from 13 s (bands at 56 k-points) to 25 s (bands at 320 k-points) on 4 vCPUs (AMD EPYC), summing to 51 s.", "BoltzTraP2, band interpolation and Boltzmann transport, 2 runs (4 atoms, 8 bands): 13 s (56 irreducible k-points) and 15 s (145 irreducible k-points) on 4 vCPUs (AMD EPYC).", "Together these used 5.3 vCPU-minutes."]}}